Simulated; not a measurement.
{"formula": "GdC2", "space_group": "I4/mmm", "property": "relaxed structure and ground state", "method": {"name": "optB88-vdW", "program": "VASP 6.6.1", "in_general": "The crystal is relaxed with density functional theory in VASP, a plane-wave PAW code, using optB88-vdW, a nonlocal van der Waals functional, with spin. DFT starts from a learned potential's guess (PET-MAD or PET-OMat) where that lies near the starting structure, and from the starting structure too where the guess goes far. A few collinear magnetic orders are tried wherever a moment survives, and the relaxation keeps the starting symmetry unless such an order lowers it. All this is at 0 K, for perfectly ordered crystals, without zero-point energy, spin–orbit coupling or a Hubbard U. VASP gives the energies, forces and stresses, and our own optimiser moves the atoms and the cell, with the stress corrected for the finite cutoff."}, "values": {"volume_Å3_per_atom": 14.55, "density_g_per_cm3": 6.9, "formation_energy_eV_per_atom": -0.328, "band_gap_eV": 0.0, "magnetic_order": "antiferromagnetic", "net_spin_moment_μB_per_formula_unit": 0.0, "largest_atomic_spin_moment_μB": 6.81}, "structure": {"cell": {"a": 3.73, "c": 6.274}, "sites": [["Gd", "2a", 0, 0, 0], ["C", "4e", 0, 0, 0.3968]], "relaxed_in": "optB88-vdW", "starting_structure": "a calculated one from the Materials Project", "before_relaxation": {"space_group": "I4/mmm", "cell": {"a": 3.723, "c": 6.265}, "sites": [["Gd", "2a", 0, 0, 0], ["C", "4e", 0, 0, 0.3968]]}}, "notes_on_the_results": {"notes": ["Relaxed GdC₂: space group I4/mmm, 3 atoms in the primitive cell, 14.55 Å³ per atom, 6.90 g/cm³", "Neighbours: Gd has 10 C (2 at 2.49 and 8 at 2.72 Å) and 4 Gd at 3.73 Å. C has 1 C at 1.29 Å and 5 Gd (1 at 2.49 and 4 at 2.72 Å).", "Formation energy: −0.328 eV per atom, from hcp Gd (space group P6_3/mmc, antiferromagnetic in optB88-vdW, unlike the real metal) and graphite (space group P6_3/mmc).", "Magnetism: antiferromagnetic, with no net moment. Spins are parallel out to 3.73 Å, and opposed in all of the Gd–Gd pairs at 4.10 Å and in none at 5.28 Å. The spins form alternating (001) layers, 3.1 Å apart. The moments within atomic spheres, whose radii are about 0.4 of each atom's shortest bond and so grow with it, are Gd ±6.81 μB.", "This is the lowest state found from seven collinear starts. On the structure relaxed from parallel spins, rougher runs with fewer k-points give the states these energies in meV per Gd, by the share of Gd–Gd pairs that are opposed: this order (none at 3.73 Å, all at 4.10 Å and none at 6.27 Å), −15.8; half at 3.73 Å, half at 4.10 Å and all at 6.27 Å, −7.6; half at 3.73 Å, half at 4.10 Å and none at 6.27 Å, −5.1; none at 3.73 Å, half at 4.10 Å and all at 6.27 Å, −1.9; all at 3.73 Å, half at 4.10 Å and none at 6.27 Å, −1.0; parallel, 0. With each relaxed and with the full k-points, this state lies 14.3 meV per Gd below parallel spins. The list leaves out further states, from +2.5 up.", "Band gap (optB88-vdW): none, so it is a metal. The density of states at the Fermi level, averaged over about 0.1 eV, is 0.36 per eV per atom."]}, "run_times": {"this_calculation": ["VASP, optB88-vdW single point, 9 runs (spin-polarised): from 22 s (3 atoms, 5×5×5 k-mesh, light settings) to 2.5 min (6 atoms, 1,176 k-points) on 16 vCPUs, summing to 15 min.", "The learned potential PET-OMat, finite-difference Hessian to precondition DFT's relaxation, 4 runs: from 9 s (6 atoms) to 13 s (3 atoms) on 4 vCPUs (Intel Xeon), summing to 42 s.", "VASP, optB88-vdW relaxation, 4 runs (spin-polarised): from 1.7 min (3 atoms, 432 k-points, 4 steps) to 5.3 min (3 atoms, 2,352 k-points, 3 steps) on 16 vCPUs, summing to 14 min.", "VASP, optB88-vdW single point with band energies (6 atoms, 1,176 k-points, bands at 144 k-points, spin-polarised): 4.2 min on 16 vCPUs (AMD EPYC).", "Together these used 8.9 vCPU-hours."]}}